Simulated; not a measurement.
{"material": "amorphous SiO₂/largely crystalline HfO₂ with an oxide layer of 50% Mo and 50% Ti", "family": "dipole layers between amorphous silica and largely crystalline hafnia", "design": {"dopant": "Mo", "codopant": "Ti", "share": 50}, "added_cations_1e14_per_cm2": {"Mo": 3.63, "Ti": 3.63}, "method": "Learned potentials made this structure. NEP89 quenched the two films, and PET-MAD relaxed them, and then, with every mass set to 25 u, melted the middle of the stack at 5000 K, held it at 3200 K for 4.5 ps, cooled it to 1400 K in 9 ps and then to 100 K, and relaxed it. r²SCAN at 500 eV (PAW, Γ point, dipole correction) then relaxed it for up to 12 steps, towards 0.12 eV/Å. Atoms tagged 0 stayed where the potentials put them, and those tagged 2 moved as one body. The undoped stacks' and crystalline oxides' values were calculated beforehand in the DFT code, with the same PAW files. A threshold shift is the vacuum step of a blank, which is the same stack with a layer of HfO₂, less this stack's.", "check_against_measurements": "This method missed its check: for six elements, differences between mean shifts were 0.32 V off, where 0.25 was allowed and predicting no change gives 0.44. That supports a large change's direction, and not its size. The other quantities are unchecked. No measured shift was compared for Mo. Measured with Ti alone, in other stacks: about +0.25 V for 1 nm of its oxide (Maeng et al., Applied Physics Letters 96, 082905, 2010).", "limits": "There is no silicon channel, gate metal or fixed charge, and the layer was put at the interface by hand. The potentials have no explicit long-range electrostatics. PET-MAD's energies favour large dipoles more than r²SCAN's do, so it probably exaggerates differences between layers. The slab's free faces can set its gap. The melt's height is fixed by an assumed volume for each oxide, which the added thickness mostly repeats.", "note": "This is one small glass. Its step scatters from glass to glass by 0.6 to 1.2 V, depending on the layer, so only the mean of many is a prediction. A state's shares are as the DFT code divides it among the atoms, and another division would give other shares.", "zero_of_the_shifts": "The blank only adds HfO₂ to HfO₂, which should shift nothing, yet its vacuum step lies 0.26 ± 0.05 V from that of the stack with no layer, for an unknown cause. So the zero of these shifts is unsure by about that much, and those from the blank were mostly more negative than the measured ones.", "threshold_shift_of_all_cells_V": {"mean": -0.268, "standard_error": 0.067, "cells": 127, "mean_from_the_stack_with_no_layer": -0.002}, "r2SCAN": {"vacuum_step_hafnia_less_silica_eV": -1.235, "slab_gap_eV": 2.404, "highest_filled_state_shares": {"O": 0.95, "Si": 0.0, "Hf": 0.05, "Ti": 0.0, "Mo": 0.0}, "lowest_empty_state_shares": {"O": 0.37, "Si": 0.01, "Hf": 0.01, "Ti": 0.07, "Mo": 0.53}, "threshold_shift_V": 0.09, "largest_force_left_eV_per_angstrom": 0.485, "dopants": {"Mo": {"effective_coordination_number": 4.45, "oxygen_bond_angstrom": 1.821, "share_of_its_oxygens_on_Si": 0.32, "share_of_its_oxygens_on_Hf": 0.32}, "Ti": {"effective_coordination_number": 4.74, "oxygen_bond_angstrom": 1.909, "share_of_its_oxygens_on_Si": 0.2, "share_of_its_oxygens_on_Hf": 0.65}}, "Si_O_Si_bridges": 43, "oxygens_on_one_Si": 10, "O_O_bonds": 0}, "structure_from_the_learned_potentials": {"cell_angstrom": [10.5, 10.5, 30.0], "elements": "O O O O O O O O O Si O O Si Si O Si Si Si O O O O O O O Si O O O O O Si O O O O O O O O O O Si Si Si O Si O O O Si O O O Si Si O O Si Si Si O Si O Si Si O O Si O Si Si O Hf O O Hf Hf Hf O O Hf Hf O O O O Hf O O O O Hf Hf Hf Hf Hf O O O O Hf Hf O O O Hf O Hf O O O Hf Hf O O Hf O O Hf O Hf O O O Hf Hf O O O O O O Hf O O O O O O O O O O Ti Mo O O O O Ti Mo Ti O O Mo O Mo O O O O O O O Ti O O O O O O", "tags": "0110111011010100010100100010011100100001110011011111110100010000010011112111221212211112112211111122211222221222112122222212122111112212221211111111111111111111111111111111", "positions_angstrom": [[2.528, 2.356, 7.883], [3.103, 8.021, 10.818], [9.877, 10.207, 10.961], [9.384, 2.866, 5.61], [4.454, 4.089, 12.85], [1.68, 0.215, 19.093], [8.372, 1.197, 12.513], [5.701, 1.542, 8.268], [4.284, 2.665, 10.403], [2.665, 6.841, 9.818], [9.777, 0.232, 5.88], [1.398, 6.075, 10.514], [1.121, 2.605, 8.657], [6.501, 0.52, 16.366], [4.651, 5.591, 5.34], [5.046, 5.304, 8.495], [5.757, 1.38, 6.656], [9.218, 9.25, 9.856], [10.267, 6.33, 7.696], [8.494, 3.883, 12.382], [6.161, 8.542, 7.998], [0.676, 4.146, 8.5], [4.582, 9.232, 12.475], [8.3, 8.687, 6.328], [2.06, 7.514, 8.481], [2.782, 2.344, 6.264], [2.688, 0.272, 11.226], [6.246, 7.569, 5.555], [6.214, 5.723, 7.463], [7.629, 9.405, 10.038], [9.856, 7.81, 10.202], [10.312, 6.374, 10.777], [2.756, 3.814, 5.576], [6.211, 10.37, 6.181], [6.846, 2.365, 10.784], [10.495, 1.789, 7.816], [9.468, 9.701, 8.334], [2.093, 6.323, 6.171], [4.251, 1.66, 6.042], [5.109, 10.222, 10.13], [1.066, 2.066, 10.157], [5.752, 7.778, 10.582], [6.706, 8.83, 6.501], [8.045, 3.649, 6.197], [4.273, 0.027, 11.545], [4.725, 1.313, 12.44], [3.29, 5.213, 6.159], [9.624, 9.721, 13.666], [0.541, 1.152, 12.636], [4.121, 6.081, 9.634], [4.058, 2.76, 12.031], [5.885, 4.096, 9.145], [3.891, 9.147, 17.22], [9.966, 6.19, 12.341], [1.117, 7.121, 7.21], [7.547, 2.557, 12.266], [1.428, 1.684, 5.616], [7.371, 4.934, 5.368], [9.78, 4.975, 8.462], [1.67, 1.504, 11.541], [6.162, 5.963, 5.858], [6.855, 2.518, 6.22], [9.676, 9.382, 6.764], [8.59, 4.231, 7.637], [10.389, 1.69, 6.184], [6.134, 9.02, 9.608], [3.717, 4.89, 7.689], [0.492, 8.458, 6.518], [4.503, 7.85, 11.631], [9.375, 5.306, 9.974], [5.711, 2.568, 9.606], [9.688, 0.303, 12.443], [3.525, 9.017, 24.66], [3.542, 4.097, 19.296], [7.155, 2.678, 20.517], [3.529, 2.703, 20.794], [1.776, 2.616, 24.229], [1.777, 7.865, 24.227], [0.095, 4.254, 19.112], [7.028, 6.576, 24.596], [3.056, 4.103, 17.191], [3.525, 5.201, 23.129], [5.276, 7.864, 24.228], [0.053, 0.168, 21.057], [5.158, 0.018, 19.217], [5.202, 2.893, 18.952], [7.066, 5.436, 20.927], [0.03, 10.451, 23.128], [6.99, 7.963, 20.823], [10.378, 0.625, 16.396], [0.024, 3.767, 24.653], [5.275, 9.331, 22.84], [1.751, 1.615, 20.554], [5.248, 1.54, 20.503], [5.291, 6.813, 20.489], [8.401, 5.636, 16.638], [6.853, 4.164, 19.151], [3.441, 0.218, 20.999], [0.027, 6.577, 24.596], [3.528, 1.327, 24.602], [1.777, 4.08, 22.838], [6.999, 9.408, 19.324], [3.332, 9.529, 19.164], [8.779, 9.335, 22.836], [1.779, 1.354, 22.648], [8.78, 6.606, 22.642], [8.776, 2.614, 24.222], [0.027, 9.018, 24.653], [8.883, 1.596, 20.546], [7.024, 3.765, 24.649], [5.273, 1.352, 22.642], [7.028, 1.325, 24.593], [8.736, 6.849, 20.514], [1.782, 6.877, 20.512], [5.276, 6.603, 22.644], [9.351, 0.322, 18.968], [5.275, 2.615, 24.223], [8.776, 4.084, 22.834], [8.782, 1.355, 22.64], [0.026, 5.2, 23.127], [1.779, 6.602, 22.644], [7.027, 10.449, 23.127], [7.135, 0.177, 20.926], [3.526, 3.768, 24.655], [6.758, 6.835, 16.744], [7.026, 5.2, 23.127], [3.526, 10.45, 23.133], [0.022, 5.494, 20.791], [9.157, 8.614, 16.39], [8.643, 5.514, 18.825], [3.473, 5.464, 20.967], [5.236, 5.379, 19.09], [1.779, 9.329, 22.836], [8.778, 7.867, 24.224], [3.561, 7.984, 20.5], [3.526, 6.576, 24.599], [0.027, 1.326, 24.599], [5.274, 4.082, 22.833], [10.439, 2.792, 20.758], [7.027, 9.016, 24.653], [7.238, 0.473, 17.863], [1.897, 5.601, 18.899], [7.176, 4.037, 17.137], [1.718, 3.054, 19.078], [0.073, 9.343, 19.62], [8.615, 5.491, 13.463], [8.208, 4.298, 14.99], [1.226, 8.724, 15.464], [0.024, 8.014, 20.952], [5.353, 4.576, 15.201], [6.613, 3.091, 15.366], [10.237, 9.528, 15.442], [8.966, 1.307, 17.414], [3.771, 6.655, 17.115], [5.615, 8.021, 18.725], [5.077, 7.822, 16.693], [2.74, 5.501, 14.859], [4.326, 5.539, 14.115], [9.115, 2.804, 18.507], [8.871, 8.408, 19.148], [6.598, 2.711, 13.591], [7.864, 1.361, 15.775], [5.487, 1.745, 16.067], [9.227, 6.448, 14.89], [1.502, 8.286, 18.993], [2.105, 5.458, 16.906], [2.466, 2.707, 12.258], [4.337, 6.558, 12.551], [7.141, 6.22, 13.11], [4.854, 7.195, 14.932], [6.133, 9.487, 16.077], [0.18, 5.019, 17.091]]}, "structure_after_r2SCAN": {"cell_angstrom": [10.5, 10.5, 30.0], "elements": "O O O O O O O O O Si O O Si Si O Si Si Si O O O O O O O Si O O O O O Si O O O O O O O O O O Si Si Si O Si O O O Si O O O Si Si O O Si Si Si O Si O Si Si O O Si O Si Si O Hf O O Hf Hf Hf O O Hf Hf O O O O Hf O O O O Hf Hf Hf Hf Hf O O O O Hf Hf O O O Hf O Hf O O O Hf Hf O O Hf O O Hf O Hf O O O Hf Hf O O O O O O Hf O O O O O O O O O O Ti Mo O O O O Ti Mo Ti O O Mo O Mo O O O O O O O Ti O O O O O O", "tags": "0110111011010100010100100010011100100001110011011111110100010000010011112111221212211112112211111122211222221222112122222212122111112212221211111111111111111111111111111111", "positions_angstrom": [[2.528, 2.356, 7.883], [3.119, 7.935, 10.893], [10.084, 10.158, 10.842], [9.384, 2.866, 5.61], [4.841, 3.939, 12.695], [2.245, -0.434, 18.951], [8.481, 0.99, 12.318], [5.701, 1.542, 8.268], [4.336, 2.564, 10.364], [2.66, 6.826, 9.821], [9.777, 0.232, 5.88], [1.398, 6.033, 10.496], [1.121, 2.605, 8.657], [7.096, 0.126, 16.56], [4.651, 5.591, 5.34], [5.046, 5.304, 8.495], [5.757, 1.38, 6.656], [9.27, 9.211, 9.844], [10.267, 6.33, 7.696], [8.66, 3.677, 12.295], [6.161, 8.542, 7.998], [0.676, 4.146, 8.5], [4.634, 9.139, 12.468], [8.3, 8.687, 6.328], [2.06, 7.514, 8.481], [2.782, 2.344, 6.264], [2.756, 0.257, 11.234], [6.246, 7.569, 5.555], [6.214, 5.723, 7.463], [7.682, 9.358, 10.068], [9.855, 7.756, 10.204], [10.314, 6.325, 10.774], [2.756, 3.814, 5.576], [6.211, 10.37, 6.181], [6.912, 2.308, 10.727], [10.495, 1.789, 7.816], [9.468, 9.701, 8.334], [2.093, 6.323, 6.171], [4.251, 1.66, 6.042], [5.149, 10.15, 10.125], [1.151, 2.112, 10.172], [5.8, 7.711, 10.561], [6.706, 8.83, 6.501], [8.045, 3.649, 6.197], [4.331, -0.064, 11.542], [4.83, 1.212, 12.418], [3.29, 5.213, 6.159], [9.896, 9.591, 13.499], [0.626, 1.177, 12.6], [4.122, 6.082, 9.624], [4.208, 2.657, 11.987], [5.881, 4.098, 9.159], [4.284, 8.663, 17.0], [9.972, 6.091, 12.331], [1.117, 7.121, 7.21], [7.679, 2.371, 12.18], [1.428, 1.684, 5.616], [7.371, 4.934, 5.368], [9.78, 4.975, 8.462], [1.783, 1.529, 11.535], [6.162, 5.963, 5.858], [6.855, 2.518, 6.22], [9.676, 9.382, 6.764], [8.59, 4.231, 7.637], [10.389, 1.69, 6.184], [6.187, 8.972, 9.616], [3.717, 4.89, 7.689], [0.492, 8.458, 6.518], [4.565, 7.747, 11.634], [9.358, 5.277, 9.97], [5.758, 2.554, 9.581], [9.864, 0.213, 12.333], [4.012, 8.351, 24.486], [4.041, 3.469, 19.133], [7.646, 2.063, 20.458], [4.008, 2.04, 20.603], [2.263, 1.95, 24.055], [2.264, 7.199, 24.053], [0.588, 3.655, 19.003], [7.515, 5.91, 24.422], [3.542, 3.51, 17.021], [4.012, 4.535, 22.955], [5.763, 7.198, 24.054], [0.514, -0.497, 20.876], [5.617, -0.496, 18.978], [5.735, 2.318, 18.844], [7.55, 4.82, 20.786], [0.517, 9.786, 22.955], [7.444, 7.342, 20.515], [11.032, 0.624, 16.062], [0.511, 3.101, 24.479], [5.762, 8.666, 22.666], [2.227, 0.98, 20.378], [5.772, 0.93, 20.348], [5.735, 6.166, 20.364], [8.735, 5.189, 16.597], [7.377, 3.549, 19.087], [3.969, -0.447, 20.847], [0.514, 5.912, 24.422], [4.014, 0.661, 24.428], [2.264, 3.415, 22.664], [7.379, 8.809, 19.002], [3.883, 8.86, 19.099], [9.265, 8.67, 22.662], [2.265, 0.688, 22.474], [9.266, 5.94, 22.468], [9.263, 1.948, 24.048], [0.514, 8.353, 24.48], [9.344, 0.929, 20.343], [7.51, 3.099, 24.475], [5.76, 0.687, 22.468], [7.514, 0.66, 24.419], [9.219, 6.334, 20.353], [2.251, 6.249, 20.369], [5.763, 5.938, 22.47], [10.185, -0.104, 18.665], [5.761, 1.949, 24.049], [9.262, 3.418, 22.66], [9.269, 0.69, 22.466], [0.513, 4.534, 22.953], [2.266, 5.937, 22.47], [7.513, 9.783, 22.953], [7.631, -0.492, 20.697], [4.013, 3.102, 24.481], [7.182, 6.368, 16.796], [7.512, 4.535, 22.953], [4.013, 9.784, 22.959], [0.507, 4.854, 20.665], [9.87, 8.634, 16.324], [9.136, 5.044, 18.694], [3.956, 4.792, 20.806], [5.733, 4.781, 18.938], [2.266, 8.663, 22.662], [9.264, 7.202, 24.05], [3.994, 7.338, 20.496], [4.013, 5.91, 24.425], [0.514, 0.66, 24.425], [5.761, 3.416, 22.659], [10.913, 2.122, 20.592], [7.514, 8.351, 24.479], [7.857, 0.276, 18.051], [2.387, 4.98, 18.763], [7.573, 3.556, 17.036], [2.191, 2.438, 18.921], [0.61, 8.761, 19.382], [8.751, 5.207, 13.459], [8.538, 3.91, 14.889], [1.756, 8.726, 15.006], [0.509, 7.385, 20.734], [5.714, 4.23, 15.114], [6.896, 2.736, 15.347], [10.78, 9.518, 15.172], [9.611, 0.915, 17.269], [4.173, 6.104, 17.026], [5.763, 7.51, 18.705], [5.421, 7.319, 16.678], [3.194, 5.168, 14.769], [4.76, 5.303, 14.019], [9.484, 2.379, 18.44], [9.346, 7.971, 18.984], [6.824, 2.398, 13.565], [8.404, 0.778, 15.754], [6.026, 1.263, 16.113], [9.415, 6.139, 14.886], [2.042, 7.65, 18.83], [2.548, 4.851, 16.787], [2.625, 2.696, 12.28], [4.534, 6.438, 12.552], [7.182, 5.797, 13.222], [5.334, 6.93, 14.873], [6.809, 9.036, 16.628], [0.692, 4.405, 16.97]]}, "run_times": ["melt and quench of 2 cells with the learned potential PET-MAD, 64 runs (172 atoms): 2,129 to 6,232 s each on 4 vCPUs (AMD EPYC, Intel Xeon).", "r²SCAN relaxation, 128 runs (172 atoms): 163 to 1,168 s each on 16 vCPUs (AMD EPYC, Intel Xeon).", "HSE06 single point, 4 runs (172 atoms): 788 to 1,011 s each on 16 vCPUs (AMD EPYC)."]}